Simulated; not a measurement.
{"formula": "Tb7PtI12", "space_group": "R-3", "property": "band gap", "method": {"name": "HSE06, without phonons or spin–orbit coupling, but for the values that name the coupling", "program": "our DFT code", "known_error": "We have no test on such magnets, and in our tests on 44 magnetic insulators of 3d metals HSE06 missed the measured gap by 0.7 eV on average."}, "notes": ["Whether the gap is direct is judged in the zone of the magnetic cell, which is twice as large as the crystal's primitive cell and folds its bands.", "Real 4f levels can lie within the gap, and absorb light below it.", "That is with the moments along c, and is only an estimate, since a magnet's band edges may be other states in the two methods.", "The remaining notes are on the crystal's structure and ground state.", "Tb is calculated as trivalent, with its 4f electrons held in the core, so their moment and levels are left out. Its PAW file is pslibrary's, regenerated with an added f projector that was set by agreement with VASP.", "The ground state's values with spin–orbit coupling are our DFT code's without it, plus the changes that VASP finds in r²SCAN, since our DFT code can't add it with our PAW files that hold 4f electrons in the core.", "r²SCAN+rVV10 can choose the wrong magnetic order, or give one to a crystal that really has none."], "caution": "The crystal's structure or ground state is in some doubt; see the notes after the results.", "values": {"band_gap_eV": 0.45, "gap_type": "indirect", "least_direct_gap_eV": 0.57, "band_gap_with_spin_orbit_eV": 0.44, "sizes_of_the_largest_moments_within_atomic_spheres_μB": {"Tb": 0.28}}, "structure": {"cell": {"a": 15.505, "c": 10.515}, "sites": [["Tb", "3a", 0, 0, 0], ["Tb", "18f", 0.0448, 0.1601, 0.3507], ["Pt", "3b", 0, 0, 0.5], ["I", "18f", 0.0187, 0.5869, 0.162], ["I", "18f", 0.0525, 0.1866, 0.8417]], "relaxed_in": "r²SCAN+rVV10", "starting_structure": "a calculated one from the Materials Project"}, "ground_state": {"method": "r²SCAN+rVV10", "program": "our DFT code", "energy_above_hull_meV_per_atom": 6, "band_gap_eV": 0.19, "band_gap_with_spin_orbit_eV": 0.18, "magnetic_order_without_4f_moments": "antiferromagnetic"}, "notes_on_the_results": {"notes": ["The gap with spin–orbit coupling is HSE06's, less the 0.01 eV that the coupling takes from the gap in VASP's r²SCAN on this structure.", "The coupling changes the ground state's gap by at most a third, and on average narrows its direct gaps by under a third of the least one, so the bands are taken not to be inverted by it.", "The remaining notes are on the crystal's structure and ground state.", "The spins lie 9.6 Å or more apart and hardly couple, so they would be paramagnetic at all but the lowest temperatures.", "The ground state's band edges weren't searched for again with spin–orbit coupling, so its gap with that may be too wide."]}, "run_times": {"this_property": ["Our DFT code, HSE06 single point with band energies, 2 runs (40 atoms, 4 k-points, spin-polarised): 88 min (bands at 3 k-points) and 3.9 h (bands at 8 k-points) on 32 vCPUs (AMD EPYC).", "Our DFT code, PBEsol+U single point (40 atoms, 4 k-points, spin-polarised): 28 s on 16 vCPUs (AMD EPYC).", "Our DFT code, HSE06 single point (40 atoms, 4 k-points, spin-polarised): 21 min on 32 vCPUs (AMD EPYC).", "Together these used 183 vCPU-hours."]}}